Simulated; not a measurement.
{"series": "Exchange of hydroxide, oxide or water for H₄SiO₄, to give Ge(IV) with n × silicate, at a net charge of −1", "what_changes": "the number of ligands, n", "about": "These values are gathered from the members' own records, and the series may have further members that aren't given here. A pair of members is compared in the methods that have both. The methods disagree on it if two put it in opposite orders, each by more than any stated margin, and it's otherwise too close to tell if one is within that margin. Signs are counted likewise. A percentage is null where the mean size is within the margin. Agreement between methods doesn't show that they're right.", "quantities": [{"quantity": "log₁₀ K of exchange, with 12 outer waters", "methods_and_checks": ["Single points in def2-TZVPD and SMD water, with any CCSD(T) in a local approximation (DLPNO) and near its basis limit, on B3LYP-D4's structures and vibrations of the lowest forms that a learned potential proposed, at 25 °C. Any CCSD(T) has ωB97M-V's outer waters. All methods share their arrangements, which scatter by about 6 kJ/mol a solute, so small differences between members may be chance. We found too few measured constants of this sort to check it. As a rough guide, this is the check of our binding constants. Against 553 binding constants that were measured, or follow from measured constants, ωB97M-V's values with 12 outer waters were 2.5 powers of ten off on average (50% of their mean size), with a mean error of +1.8."], "members": [{"member": "n = 1", "note": "[Ge(OH)₅]⁻ + H₄SiO₄ ⇌ [Ge(H₃SiO₄)(OH)₄]⁻ + H₂O.", "ωB97M-V": 1.6, "PBE0-D3(BJ)": 1.1, "r²SCAN-D4": 0.1, "CCSD(T)": 1.5}, {"member": "n = 2", "note": "[Ge(H₃SiO₄)(OH)₄]⁻ + H₄SiO₄ ⇌ [Ge(H₃SiO₄)₂(OH)₃(H₂O)]⁻.", "ωB97M-V": 0.7, "PBE0-D3(BJ)": -0.2, "r²SCAN-D4": 0.9}], "agreement": {"margin": 0.5, "all methods": {"on_each_member's_sign": {"agree": 0, "disagree": 0, "too_close_to_tell": 2}, "on_each_pair's_order": {"agree": 0, "disagree": 1}}, "PBE0-D3(BJ) against ωB97M-V": {"on_each_member's_sign": {"agree": 1, "disagree": 0, "too_close_to_tell": 1}, "on_each_pair's_order": {"agree": 1, "disagree": 0}, "mean_difference": -0.7, "mean_absolute_difference_as_percent_of_the_mean_size": 60.9, "mean_absolute_difference_in_changes_between_members_as_percent_of_their_mean_size": 44.4}, "r²SCAN-D4 against ωB97M-V": {"on_each_member's_sign": {"agree": 1, "disagree": 0, "too_close_to_tell": 1}, "on_each_pair's_order": {"agree": 0, "disagree": 1}, "mean_difference": -0.65, "mean_absolute_difference_as_percent_of_the_mean_size": 73.9, "mean_absolute_difference_in_changes_between_members_as_percent_of_their_mean_size": 188.9}}}, {"quantity": "log₁₀ K of exchange, with no outer waters", "methods_and_checks": ["Single points in def2-TZVPD and SMD water, with any CCSD(T) in a local approximation (DLPNO) and near its basis limit, on B3LYP-D4's structures and vibrations of the lowest forms that a learned potential proposed, at 25 °C. Each species' form was chosen by ωB97M-V, allowing for outer waters, and so needn't be its lowest without them, or in another method. We found too few measured constants of this sort to check it. As a rough guide, this is the check of our binding constants. Against 553 binding constants that were measured, or follow from measured constants, ωB97M-V's values with no outer waters were 9.3 powers of ten off on average (185% of their mean size), with a mean error of +9.3."], "members": [{"member": "n = 1", "note": "[Ge(OH)₅]⁻ + H₄SiO₄ ⇌ [Ge(H₃SiO₄)(OH)₄]⁻ + H₂O.", "ωB97M-V": 3.0, "PBE0-D3(BJ)": 2.9, "r²SCAN-D4": 3.0, "LC-ωPBE-D3(BJ)": 2.9, "CCSD(T)": 2.8}, {"member": "n = 2", "note": "[Ge(H₃SiO₄)(OH)₄]⁻ + H₄SiO₄ ⇌ [Ge(H₃SiO₄)₂(OH)₃]⁻ + H₂O.", "ωB97M-V": 0.8, "PBE0-D3(BJ)": 1.2, "r²SCAN-D4": 0.9, "LC-ωPBE-D3(BJ)": 1.4, "CCSD(T)": 0.5}], "agreement": {"margin": 0.5, "all methods": {"on_each_member's_sign": {"agree": 1, "disagree": 0, "too_close_to_tell": 1}, "on_each_pair's_order": {"agree": 1, "disagree": 0}}, "PBE0-D3(BJ) against ωB97M-V": {"on_each_member's_sign": {"agree": 2, "disagree": 0}, "on_each_pair's_order": {"agree": 1, "disagree": 0}, "mean_difference": 0.15, "mean_absolute_difference_as_percent_of_the_mean_size": 13.2, "mean_absolute_difference_in_changes_between_members_as_percent_of_their_mean_size": 22.7}, "r²SCAN-D4 against ωB97M-V": {"on_each_member's_sign": {"agree": 2, "disagree": 0}, "on_each_pair's_order": {"agree": 1, "disagree": 0}, "mean_difference": 0.05, "mean_absolute_difference_as_percent_of_the_mean_size": 2.6, "mean_absolute_difference_in_changes_between_members_as_percent_of_their_mean_size": 4.5}, "LC-ωPBE-D3(BJ) against ωB97M-V": {"on_each_member's_sign": {"agree": 2, "disagree": 0}, "on_each_pair's_order": {"agree": 1, "disagree": 0}, "mean_difference": 0.25, "mean_absolute_difference_as_percent_of_the_mean_size": 18.4, "mean_absolute_difference_in_changes_between_members_as_percent_of_their_mean_size": 31.8}, "CCSD(T) against ωB97M-V": {"on_each_member's_sign": {"agree": 1, "disagree": 0, "too_close_to_tell": 1}, "on_each_pair's_order": {"agree": 1, "disagree": 0}, "mean_difference": -0.25, "mean_absolute_difference_as_percent_of_the_mean_size": 13.2, "mean_absolute_difference_in_changes_between_members_as_percent_of_their_mean_size": 4.5}}}, {"quantity": "the product's shortest bond from the centre to that ligand, in Å", "methods_and_checks": ["B3LYP-D4 in C-PCM water, with no outer waters. Each species' form was chosen by ωB97M-V, allowing for outer waters, and so needn't be its lowest without them, or in another method."], "members": [{"member": "n = 1", "note": "In [Ge(H₃SiO₄)(OH)₄]⁻.", "B3LYP-D4": 1.898}, {"member": "n = 2", "note": "In [Ge(H₃SiO₄)₂(OH)₃]⁻.", "B3LYP-D4": 1.818}]}]}